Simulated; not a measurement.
{"formula": "Nd4InSbS9", "space_group": "P4_32_12", "property": "the gap and the moments in HISS, a hybrid with two range separations", "method": {"name": "a middle-range hybrid, starting from the crystal as relaxed in r²SCAN", "program": "dft", "run_in": "HISS", "in_general": "HISS has exact exchange only at middle range (Lucero et al., 2012). Spin–orbit coupling and zero-point motion are left out. Allowing for those, in our tests it usually beat HSE06 in main-group semiconductors above 1.5 eV (tetrahedral ones mostly within 0.3), copper and silver halides, and wide-gap ionic crystals, though there it stays too narrow. Narrower gaps were too wide, and transition-metal oxides' by up to 3 eV. The DFT code gives the levels and the moments, and our own scripts find the band edges among them.", "caveats": ["The 4f electrons of Nd are held in the core, so these bands lack their levels, some of which may really lie inside a gap.", "The authors of HISS fitted its three parameters partly to the band gaps of a small set of solids, and this crystal may have been among them.", "Our PAW files hold the 4f electrons of Nd in the core, as those of a trivalent ion, so its 4f moments and levels are left out unless a method treats that shell by name."]}, "notes": ["The DFT code calculated the crystal as relaxed in r²SCAN, with no atom moved, in HISS, which has exact exchange only at middle range, on PBE: at most 36%, where two electrons are 0.8 Å apart, and none where they meet or are far apart.", "The 4f electrons of Nd are held in the core, so these bands lack their levels, some of which may really lie inside a gap."], "structure": {"cell": {"a": 10.209, "c": 28.038}, "sites": [["Nd", "8b", -0.0006, 0.2346, 0.3007], ["Nd", "8b", 0.0099, 0.3482, 0.4476], ["Nd", "8b", 0.057, 0.7262, 0.5934], ["Nd", "8b", 0.0599, 0.2748, 0.5892], ["In", "8b", 0.0118, 0.7951, 0.4537], ["Sb", "8b", 0.0093, 0.1368, 0.8065], ["S", "4a", 0.1949, 0.1949, 0], ["S", "4a", 0.8189, 0.8189, 0], ["S", "8b", -0.0017, 0.4968, 0.7821], ["S", "8b", 0.0048, 0.6013, 0.4016], ["S", "8b", 0.0042, 0.9854, 0.398], ["S", "8b", 0.0133, 0.1729, 0.7119], ["S", "8b", 0.0213, 0.812, 0.7], ["S", "8b", 0.1755, 0.7015, 0.8737], ["S", "8b", 0.1881, 0.2984, 0.3721], ["S", "8b", 0.1974, 0.7987, 0.9928]], "relaxed_in": "r²SCAN", "starting_structure": "a measured one from the Crystallography Open Database"}, "values": {"band_gap_by_HISS_in_eV": 3.54, "excess_of_the_least_direct_gap_over_the_band_gap_by_HISS_in_eV": 0}, "notes_on_the_results": {"notes": ["Band gap (HISS): 3.54 eV, direct, at Γ. r²SCAN's own gap is 2.59 eV, and direct."]}, "run_times": {"this_calculation": ["HISS single point with band energies (120 atoms, 4 k-points, bands at 1 k-point): 45 min on 32 vCPUs (AMD EPYC)."]}}